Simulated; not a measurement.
{"material": "amorphous Hf₆₄Lu₃₆ oxide", "nominal_atomic_percent": {"Hf": 22.7, "Lu": 12.77, "O": 64.54}, "how_its_cells_were_made": "The learned potential PET-MAD-S 1.6 cooled 6 melts of about 100 atoms (starting temperature 4300 to 4500 K) at 97 to 280 K/ps, with its pressure corrected to DFT's, to 45% of their starting temperature, and then to 300 K in a few ps. VASP, in r²SCAN+rVV10 without spin, then relaxed each glass's atoms and volume at 0 K. Springs kept the hot anions from pairing. So fast a quench leaves more disorder than a real glass has, and the composition may really crystallise or unmix.", "cell": "Number 3 of 6. One cell's values scatter about the glass's.", "atoms_in_the_cell": {"Hf": 23, "Lu": 14, "O": 67}, "structure": {"method": "A learned potential's quench, last relaxed in r²SCAN+rVV10 by our DFT code.", "cubic_cell_side_angstrom": 11.078, "positions_angstrom": {"Hf": [[7.84, 9.22, 2.46], [0.36, 4.15, 8.11], [8.72, 0.92, 0.58], [2.65, 6.86, 8.75], [3.05, 6.84, 5.07], [2.4, 9.91, 3.7], [8.91, 2.72, 6.73], [6.48, 0.8, 7.31], [1.58, 7.29, 1.38], [5.44, 3.81, 1.63], [9.52, 9.81, 8.2], [0.79, 2.02, 4.92], [2.99, 1.63, 8.11], [8.14, 6.01, 1.9], [10.69, 8.22, 4.73], [2.42, 1.0, 0.65], [0.15, 10.04, 1.12], [5.45, 1.43, 10.5], [10.49, 5.04, 4.58], [5.04, 7.37, 2.64], [10.89, 1.27, 9.59], [7.89, 4.05, 9.58], [6.67, 8.4, 5.51]], "Lu": [[10.69, 3.39, 1.08], [2.23, 4.34, 2.81], [5.71, 6.45, 10.01], [8.6, 10.89, 5.27], [1.51, 10.18, 6.83], [4.52, 4.26, 7.71], [5.43, 0.3, 2.37], [8.6, 6.69, 7.55], [7.89, 2.47, 3.67], [2.53, 3.96, 10.51], [10.14, 6.65, 10.38], [4.4, 2.12, 4.9], [3.32, 9.55, 9.74], [6.49, 5.19, 4.82]], "O": [[9.29, 4.56, 7.99], [1.91, 1.6, 9.84], [8.02, 6.21, 9.67], [5.72, 2.39, 3.22], [4.69, 8.09, 4.84], [5.96, 6.19, 1.18], [3.96, 0.04, 3.93], [7.28, 1.82, 5.63], [1.94, 8.56, 8.19], [1.54, 10.32, 10.79], [4.14, 11.01, 0.08], [7.09, 4.45, 2.82], [6.47, 3.34, 11.06], [0.11, 3.57, 3.34], [4.71, 1.89, 7.02], [6.37, 10.37, 5.92], [9.09, 2.39, 10.31], [10.43, 9.59, 6.13], [3.24, 6.12, 6.88], [1.79, 8.51, 5.22], [1.36, 5.97, 4.16], [8.67, 8.88, 4.29], [0.8, 5.92, 9.07], [2.62, 7.57, 10.86], [2.31, 3.7, 8.07], [0.01, 8.12, 0.45], [8.31, 7.81, 1.14], [9.44, 10.8, 10.03], [3.24, 10.78, 8.02], [7.43, 2.61, 8.13], [4.23, 2.68, 9.48], [1.01, 5.43, 1.14], [8.05, 8.76, 7.01], [1.79, 2.84, 1.24], [5.96, 0.18, 9.08], [8.57, 4.19, 5.15], [3.72, 4.66, 1.26], [9.16, 4.97, 0.53], [1.76, 10.93, 2.14], [4.56, 7.9, 9.08], [0.52, 8.78, 2.87], [9.61, 6.27, 3.23], [0.14, 3.78, 6.03], [9.79, 1.63, 5.02], [1.12, 11.07, 4.67], [5.05, 4.05, 5.65], [2.55, 2.76, 4.19], [0.32, 3.51, 10.04], [10.51, 2.28, 7.9], [7.43, 0.09, 3.34], [3.85, 5.39, 9.59], [8.54, 0.39, 7.34], [1.79, 1.46, 6.55], [3.09, 8.08, 2.65], [6.8, 0.59, 0.7], [6.86, 7.21, 3.61], [9.01, 2.31, 1.95], [6.26, 4.86, 8.68], [9.85, 7.95, 8.78], [10.24, 6.66, 5.89], [6.78, 6.6, 6.34], [4.36, 2.04, 1.17], [4.23, 5.75, 3.7], [5.82, 9.2, 2.15], [10.99, 1.08, 0.63], [9.31, 10.33, 1.67], [0.17, 10.84, 8.28]]}}, "density": {"method": "The volume that VASP's r²SCAN+rVV10 gave after the learned potential's quench.", "known_error": "It was 4% from the measured density (root mean square) in 45 oxide glasses and dense films.", "g_per_cm3": 9.31}, "thermal_conductivity": {"method": "Calculated by the harmonic theory of Allen and Feldman, in r²SCAN+rVV10 without spin, by our plane-wave PAW DFT code. That relaxed the cell's atoms again at its volume, to 0.003 eV/Å, and found its force constants by perturbation theory, at 500 eV and Γ. They were interpolated to 4×4×4 wavevectors, with the long-ranged forces of the Born charges. A mode's diffusivity sums its couplings to the others by the heat flux, and we gave that sum's delta function a Gaussian's standard deviation of 1 meV, which is four spacings of the lower half of the modes. The modes have Bose–Einstein statistics, and the structure is frozen at every temperature. Anharmonicity, the long free paths of sound waves, any electrons' heat and a film's interfaces are left out.", "known_error": "It usually reads low, and it failed its check on films. For about 55 bulk oxide glasses at room temperature, it gave a median 0.8 of the measured value, and 0.65 to 1.1 for eight in ten. About a quarter of those were measured as diffusivities, which we multiplied by our own heat capacities. For 19 oxide and nitride films the median was 0.8 too, but that range was 0.5 to 1.6, and it predicted the changes between one laboratory's films no better than assuming none. In–Zn and In–Ga–Zn oxides read 0.45 to 0.75, and no oxide of Hf or Zr could be checked. Other temperatures are nearly unchecked, and the cold values can be much lower still, as Si₃N₄'s was at 100 K.", "at_300_k_w_per_m_k": 0.779, "along_x_y_and_z_at_300_k_w_per_m_k": [0.74, 0.802, 0.796], "by_temperature_w_per_m_k": {"100 K": 0.407, "150 K": 0.547, "200 K": 0.651, "250 K": 0.726, "300 K": 0.779, "400 K": 0.845, "500 K": 0.882, "600 K": 0.903}}, "dielectric_response": {"method": "Perturbation theory in r²SCAN+rVV10 by our DFT code, on a shifted 2×2×2 mesh, with the ions' part from the harmonic modes at Γ. One soft mode can dominate that part in a cell.", "known_error": "These weren't themselves checked against measurements. In 356 oxide cells both constants were a median 2% above those of a method in VASP, whose static constant erred by about 25% against measured oxides. That one was 1.6 to 1.8 times too high for five of nine films with much La or Zr, and only 0.4 to 0.6 of the four highest measured constants, those of Nb₂O₅, SrTa₂O₆, LaLuO₃ and a bismuth borate.", "electronic_dielectric_constant": 4.17, "static_dielectric_constant": 20.4, "mean_born_charges_e": {"Hf": 4.89, "Lu": 3.74, "O": -2.46}}, "notes_on_the_results": {"remarks": ["1 of the 6 melts showed Bragg peaks at first, and ended amorphous only when cooled again, faster."]}, "run_times": ["r²SCAN+rVV10 relaxation, perturbation theory with a field and Allen–Feldman sums in our DFT code (104 atoms): 1,046 s on 16 vCPUs (AMD EPYC)."]}